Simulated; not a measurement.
{"formula": "Ti6Al2C", "space_group": "Fm-3m", "property": "phonon-limited electrical resistivity", "method": {"name": "An attempt at harmonic phonons and their coupling to the electrons by linear response in r²SCAN, without spin–orbit coupling, and then at the Boltzmann equation, whose result our own script scales to the converged plasma energy", "program": "dft", "known_error": "In our tests, several metals that have been made had an imaginary phonon in PBEsol, and of the 48 that didn't, three had one in r²SCAN."}, "notes": ["The DFT code relaxed the crystal again in r²SCAN, where its volume is the same. Linear response gave its harmonic phonons and their coupling to the electrons, on a mesh that stands for a supercell 12 Å wide. The electrons' smearing of 0.4 eV, with which the phonons were calculated, can hide a weak charge-density wave. For the sums over the Fermi surface, the phonons and their coupling were interpolated onto a much denser mesh."], "caution": "Some of these results are doubtful; see the notes after them.", "structure": {"cell": {"a": 8.228}, "sites": [["Ti", "24e", 0.2549, 0, 0], ["Al", "8c", 0.25, 0.25, 0.25], ["C", "4a", 0, 0, 0]], "relaxed_in": "r²SCAN", "starting_structure": "a calculated one from the Alexandria database"}, "values": {"resistivity_300K_microohm_cm": null}, "ground_state": {"method": "r²SCAN", "program": "dft", "energy_above_hull_meV_per_atom": 48, "magnetic_order": "ferromagnetic"}, "notes_on_the_results": {"notes": ["No value is given. The ground state has moments, which a run in PBEsol didn't keep, and this calculation is of the crystal without them.", "Its phonons are real at the calculated wavevectors but come out imaginary between them, as they do in a crystal that is nearly unstable, or on a mesh that is too coarse. One such is 0.8i meV, which may be a real instability or the interpolation's fault. There were 3 runs, in which the phonons' mesh, the k-points and the Fermi surface's mesh stood for supercells of the following widths. At 12, 35 and 105 Å, some phonons came out imaginary between the calculated wavevectors, and λ was 3.46. At 14, 43 and 114 Å, some phonons came out imaginary between the calculated wavevectors. At 17, 35 and 116 Å, the same happened. No larger mesh was tried, by our limits on a calculation's memory and time. The last run that gave numbers is the one at 12, 35 and 105 Å. Its electrons' mean free path would be only a few atomic spacings, where the Boltzmann equation fails. The run's numbers follow all the same. They may be far off.", "By the Boltzmann equation, phonons give a perfect crystal 756 μΩ cm at 300 K.", "Carriers, in r²SCAN: a plasma energy of 2.19 eV, 2.70 states per eV per atom at the Fermi level, and a root mean square speed of 0.10 × 10⁶ m/s. The density of states is averaged over much less than 0.1 eV, and a mean over that range differs from it.", "Scattering: λ = 3.46, and λ_tr = 3.42 with each collision counted by how much it turns the current. Half of λ_tr comes from phonons under 14.9 meV. The lifetime, by Drude's formula, is 1.35 fs.", "In μΩ cm, the resistivity is 1207 λ_tr over the square of the plasma energy in eV, times 0.95 for how fully 300 K excites the phonons, and times 0.93 for the rest: the current favours the states that scatter least, and the bands change within kT of the Fermi level. With only the temperature and the phonons' excitation changed, as in Ziman's formula, it rises by 0.367% per K at 300 K, and falls to 117 μΩ cm at 77 K, where that formula errs high. Half of the resistivity at 77 K comes from phonons under 13.7 meV.", "The mean free path, weighted by the current, is 0.242 nm. That is so short that a real crystal's resistivity would begin to saturate, below this value. A square wire 8 nm wide along an edge of the cubic cell would have 770 μΩ cm, if its walls scatter every electron diffusely. Wires in other directions may differ: in our two tests on cubic metals, they gave up to 7% more in NiAl, and about twice as much in ReO₃.", "By Drude's formula, the resistivity is scaled from the plasma energy on the Fermi surface's mesh to the converged one. The mean free path isn't scaled, and its change with the mesh isn't given. With an eighth of the points on the mesh for the Fermi surface, the resistivity comes out within 1%, and the wire's differs by under 1%. The full mesh's density of states is within 3% of the converged one. These numbers are from the run at 12, 35 and 105 Å. The usual correction of the interpolated phonons, from a finer mesh of k-points, couldn't be had, so they are interpolated plainly, which can put λ a fifth or more off.", "Its λ is over 1.3, and one so large is often overstated. In our test, three compounds with one got about two to four times the λ that measurements give. The resistivity rises with λ. The Fermi level lies on a narrow peak, where the density of states is 107% above its mean over about 0.2 eV either way. The smeared phonons don't feel that peak, and scattering would wash it out, so λ may be too high. Spin fluctuations are left out, and if they are strong here they would add to the resistivity.", "The remaining notes are on the crystal's structure and ground state.", "DFT often gives a metal weak moments that the real one lacks, so this one's may not be real."]}, "run_times": {"this_property": ["r²SCAN single point, 2 runs (9 atoms): 7 s (4×4×4 k-mesh) and 8 s (9×9×9 k-mesh) on 4 vCPUs (Intel Xeon).", "r²SCAN relaxation (9 atoms, 7×7×7 k-mesh, 4 steps): 9 s on 4 vCPUs (Intel Xeon).", "r²SCAN DFPT electron–phonon coupling with its ground state, Boltzmann resistivity and Eliashberg equations (9 atoms, 6×6×6 k-mesh, 2×2×2 q-mesh, 18×18×18 fine k- and q-mesh): 18 min on 16 vCPUs (Intel Xeon).", "r²SCAN DFPT electron–phonon coupling with its ground state, Boltzmann resistivity and Eliashberg equations, completed despite an imaginary phonon, 2 runs (9 atoms): 6.1 min (6×6×6 k-mesh, 3×3×3 q-mesh, 20×20×20 fine k- and q-mesh) and 18 min (432 k-points, 16-point q-mesh, 8,192-point fine k- and q-mesh) on 60 vCPUs (Intel Xeon).", "Together these used 29 vCPU-hours."]}}